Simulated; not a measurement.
{"formula": "KRu2O6", "space_group": "P-31m", "property": "plasma frequency and Fermi velocity", "method": {"name": "r²SCAN", "program": "The DFT code and BoltzTraP2 26.3.1", "known_error": "In our tests on 28 metals, its plasma frequencies missed the measured ones by 13% in the median and were mostly too high, most of all in the magnets Fe and FeSn, at 1.7 and 2.6 times the measured."}, "notes": ["BoltzTraP2 interpolated the bands from 632 irreducible k-points. The sums over the Fermi surface are at 300 K, without spin–orbit coupling, averaged over magnetic domains. The plasma frequency is Drude's, unscreened. All electrons are taken to have one mean free path λ, which isn't calculated. Correlations that make electrons heavier are left out.", "These are the figures of the magnetic order that is given, and can change much with that order.", "The remaining notes are on the crystal's structure and ground state.", "Without a U, r²SCAN can turn an insulating oxide or halide with moments into a metal.", "r²SCAN can give a metal moments that are too large, or that the real one lacks, and can choose the wrong order."], "caution": "Some of these results are doubtful; see the notes after them.", "structure": {"cell": {"a": 5.197, "c": 5.807}, "sites": [["K", "1a", 0, 0, 0], ["Ru", "2d", "1/3", "2/3", 0.5], ["O", "6k", 0.3907, 0, 0.3195]], "relaxed_in": "r²SCAN", "starting_structure": "a calculated one from the Alexandria database"}, "values": {"plasma_frequency_eV": 1.26, "rms_fermi_velocity_1e5_m_per_s": 2.14, "resistivity_times_mean_free_path_1e-16_ohm_m2": 74.5, "lowest_plasma_frequency_eV": 0.11, "highest_plasma_frequency_eV": 1.54, "resistivity_times_mean_free_path_along_best_axis_1e-16_ohm_m2": 49.8, "resistivity_times_mean_free_path_along_worst_axis_1e-16_ohm_m2": null}, "ground_state": {"method": "r²SCAN", "program": "dft", "energy_above_hull_meV_per_atom": 36, "magnetic_order": "antiferromagnetic"}, "notes_on_the_results": {"notes": ["The plasma frequency is 1.54 eV in the ab plane and 0.11 along c, with a root mean square of 1.26. On their own k-mesh, these sums have 0.20 states per eV and atom at the Fermi level.", "The resistivity times λ is 49.8 × 10⁻¹⁶ Ω m² in the ab plane and 6400 along c, with a harmonic mean of 74.5. A product of over 999 isn't given as a value, since it is only rough, and the k-mesh's noise can make it far too low.", "A plasma frequency under 0.2 eV may be mostly the k-mesh's noise.", "In this method it has few carriers, whose number rests on a slight overlap of the bands, so these figures are only rough.", "The remaining notes are on the crystal's structure and ground state.", "Another structure of this formula, one built by analogy with a form of KOs₂O₆, in space group P-1, lies 9 meV per atom below the crystal.", "In its magnetic order, a distortion strains the crystal by up to 0.9% and shifts atoms by up to 0.06 Å, which is averaged out in the structure that is given.", "The ground state leaves out spin–orbit coupling, which is strong on Ru, and can change or remove the moments, and with them the order and any gap."]}, "run_times": {"this_property": ["r²SCAN single point with band energies, 5 runs (18 atoms, 360 k-points, spin-polarised): from 38 s (bands at 84 k-points) to 89 s (bands at 632 k-points) on 16 vCPUs (Intel Xeon), summing to 5.8 min.", "BoltzTraP2, band interpolation and Boltzmann transport, 3 runs (18 atoms, 6 bands): from 3 s (84 irreducible k-points) to 5 s (632 irreducible k-points) on 4 vCPUs (AMD EPYC), summing to 11 s.", "Together these used 94 vCPU-minutes."]}}